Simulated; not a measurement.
{"formula": "PdAu8Al2", "space_group": "C2/m", "property": "electric field gradients and quadrupole couplings", "method": {"name": "r²SCAN", "program": "our DFT code", "known_error": "These runs use's own PAW data, which differ from the ground state's."}, "notes": ["The gradients are for atoms at rest. Vzz is the tensor's principal value of largest size. A coupling is the size of eQVzz/h, for the isotope's tabulated quadrupole moment Q (Stone, IAEA, INDC(NDS)-0833, 2021). A site's number counts its element's sites in the structure's order.", "Spin–orbit coupling is left out, which can move the gradients at and beside Au. In our tests it moved some heavy elements' by next to nothing, and Bi's in Bi₂Se₃ by over half."], "caution": "Some of these results are doubtful; see the notes after them.", "values": {"sites": {"Pd": {"Vzz_1e21_V_per_m2": -1.54, "asymmetry": 0.32, "isotope": "105Pd", "quadrupole_coupling_size_MHz": 24.6, "highest_NQR_line_MHz": 7.25}, "Au1": {"Vzz_1e21_V_per_m2": 9.12, "asymmetry": 0.78, "Vzz_axis": "at 58° to its shortest bond (to Al)", "isotope": "197Au", "quadrupole_coupling_size_MHz": 121, "highest_NQR_line_MHz": 66.2}, "Au2": {"Vzz_1e21_V_per_m2": -4.47, "asymmetry": 0.56, "Vzz_axis": "at 70° to its shortest bond (to Al)", "isotope": "197Au", "quadrupole_coupling_size_MHz": 59.1, "highest_NQR_line_MHz": 31.1}, "Au3": {"Vzz_1e21_V_per_m2": 7.85, "asymmetry": 0.18, "Vzz_axis": "at 54° to its shortest bond (to Al)", "isotope": "197Au", "quadrupole_coupling_size_MHz": 104, "highest_NQR_line_MHz": 52.2}, "Au4": {"Vzz_1e21_V_per_m2": 4.42, "asymmetry": 0.82, "Vzz_axis": "at 15° to its shortest bond (to Al)", "isotope": "197Au", "quadrupole_coupling_size_MHz": 58.5, "highest_NQR_line_MHz": 32.3}, "Al": {"Vzz_1e21_V_per_m2": 0.93, "asymmetry": 0.88, "isotope": "27Al", "quadrupole_coupling_size_MHz": 3.3, "highest_NQR_line_MHz": 0.89}}}, "structure": {"cell": {"a": 14.27, "b": 4.133, "c": 6.614, "beta": 109.54}, "sites": [["Pd", "2a", 0, 0, 0], ["Au", "4i", 0.1059, 0, 0.4625], ["Au", "4i", 0.179, 0, 0.9232], ["Au", "4i", 0.3518, 0, 0.7862], ["Au", "4i", 0.4555, 0, 0.2711], ["Al", "4i", 0.2786, 0, 0.3426]], "relaxed_in": "r²SCAN", "starting_structure": "a calculated one from the Alexandria database"}, "ground_state": {"method": "r²SCAN", "program": "our DFT code", "energy_above_hull_meV_per_atom": 66, "magnetic_order": "none"}, "notes_on_the_results": {"notes": ["At Au1, a coarser mesh of k-points changes the gradient by 5%.", "At Au2, a coarser mesh of k-points changes the gradient by 8%.", "At Au4, a coarser mesh of k-points changes the gradient by 6%.", "By Löwdin's projections in our DFT code, Au1's d orbitals hold 9.68 electrons, and dxy + dx²−y² − (dxz + dyz)/2 − dz² is 0.00, with z along the axis of Vzz; Au2's d orbitals hold 9.69 electrons, and dxy + dx²−y² − (dxz + dyz)/2 − dz² is −0.03, with z along the axis of Vzz; Au3's d orbitals hold 9.68 electrons, and dxy + dx²−y² − (dxz + dyz)/2 − dz² is 0.00, with z along the axis of Vzz. These counts move charge from anions to cations, so they compare only between sites with like neighbours, and to about 0.03 electron. A positive imbalance makes Vzz more positive, but uneven p orbitals, which aren't counted, often outweigh it.", "The gradient at Pd is what is left of large parts that cancel. In our repeats of gradients over 0.3 × 10²¹ V/m² that passed our other checks, our DFT code's and VASP's sizes differed by over a quarter at 3 of 36 sites of Pd.", "The gradient at Au1, Au2, Au3 and Au4 is less sure than the known error says. Those of linear gold(I) were 11 to 38% too small, and those of square-planar gold(III) up to 1.9 mm/s off, most of all where the measured one is near zero.", "At Pd and Al, a coarser mesh of k-points may change the gradient by up to a quarter, or by 0.04 × 10²¹ V/m² where it is small.", "Where the asymmetry is near 1, Vzz's sign and axis say little."]}, "run_times": {"this_property": ["Our DFT code, r²SCAN single point with electric field gradients (11 atoms, 1,024 k-points): 65 s on 16 vCPUs (Intel Xeon).", "Our DFT code, r²SCAN single point with electric field gradients on a coarser k-mesh as a check (11 atoms, 512 k-points): 96 s on 4 vCPUs (Intel Xeon).", "Our DFT code, r²SCAN single point (11 atoms, 512 k-points): 18 s on 16 vCPUs (Intel Xeon).", "Together these used 29 vCPU-minutes."]}}